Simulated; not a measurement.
{"formula": "Zr3RuS6", "space_group": "R-3", "property": "Mössbauer parameters", "of": {"nucleus": "99Ru"}, "method": {"name": "r²SCAN", "program": "dft", "known_error": "In our tests its isomer shifts missed 11 measured ones by 0.06 mm/s on average, of a range of 1.9."}, "notes": ["The parameters are for atoms at rest. Velocities are for the γ ray of 89.4 keV. The coupling is eQVzz, for the excited level's tabulated quadrupole moment Q of +231 mb (Stone, IAEA, INDC(NDS)-0833, 2021).", "The isomer shift is against Ru metal, from the density at the nucleus by a straight line that is fitted to the measured shifts of 11 sites. Four of those are complex ions, which we calculated in salts of our own choice. We haven't compared this nucleus's calculated couplings with measured ones."], "structure": {"cell": {"a": 6.221, "c": 17.427}, "sites": [["Zr", "3a", 0, 0, 0], ["Zr", "6c", 0, 0, 0.3264], ["Ru", "3b", 0, 0, 0.5], ["S", "18f", 0.0058, 0.3249, 0.5786]], "relaxed_in": "r²SCAN", "starting_structure": "a calculated one from the Alexandria database"}, "values": {"sites": {"Ru": {"isomer_shift_mm_per_s": -0.73, "quadrupole_coupling_mm_per_s": 0.16, "Vzz_1e21_V_per_m2": 2.04, "asymmetry": 0, "Vzz_axis": "along c"}}}, "ground_state": {"method": "r²SCAN", "program": "dft", "energy_above_hull_meV_per_atom": 67, "magnetic_order": "none"}, "notes_on_the_results": {"notes": ["By Löwdin's projections, Ru's d orbitals hold 7.28 electrons, and dxy + dx²−y² − (dxz + dyz)/2 − dz² is +0.09, with z along the axis of Vzz. These counts move charge from anions to cations, so they compare only between sites with like neighbours, and to about 0.03 electron. A positive imbalance makes Vzz more positive, but uneven p orbitals, which aren't counted, often outweigh it."]}, "run_times": {"this_property": ["r²SCAN single point with electric field gradients, 2 runs (10 atoms): 10 s (10×10×10 k-mesh) and 17 s (13×13×13 k-mesh) on 16 vCPUs (AMD EPYC).", "r²SCAN single point (10 atoms, 448 k-points): 8 s on 16 vCPUs (AMD EPYC).", "Together these used 9.3 vCPU-minutes."]}}